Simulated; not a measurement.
{"formula": "NaLaCu2P2", "space_group": "P-3m1", "property": "Bader charges", "method": {"name": "r²SCAN, with Bader's analysis of the density", "program": "our DFT code", "known_error": "In our tests on over 100 crystals, our DFT code's and VASP's mean charges of an element differed by 0.01 e in the median, and by about 0.3 e at most, in perchlorates, where our DFT code's match a calculation with all the electrons."}, "notes": ["A Bader charge is not an oxidation state: in a salt it's usually smaller, and in an alloy it also counts how the atoms share the space.", "Our own script averages the atoms' charges, and gives any maximum of the density on a bond between two like atoms of a non-metal or metalloid to those atoms.", "Electrons between the atoms, as in an electride, count as an atom's unless the density has a maximum there."], "structure": {"cell": {"a": 4.057, "c": 8.028}, "sites": [["Na", "1a", 0, 0, 0], ["La", "1b", 0, 0, 0.5], ["Cu", "2d", "1/3", "2/3", 0.2388], ["P", "2d", "1/3", "2/3", 0.7426]], "relaxed_in": "r²SCAN", "starting_structure": "a calculated one, made by putting other elements into a structure from the Materials Project or the Crystallography Open Database and relaxing it with the learned potential PET-OMat"}, "values": {"mean_charges_e": {"Na": 0.83, "La": 1.63, "Cu": 0.01, "P": -1.24}, "mean_basin_volumes_Å3": {"Na": 9.0, "La": 20.4, "Cu": 16.6, "P": 25.9}}, "ground_state": {"method": "r²SCAN", "program": "our DFT code", "energy_above_hull_meV_per_atom": 0, "magnetic_order": "none"}, "run_times": {"this_property": ["Our DFT code, r²SCAN single point with Bader charges (6 atoms, 882 k-points): 18 s on 4 vCPUs (Intel Xeon)."]}}